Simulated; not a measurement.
{"formula": "Sc3Ni7P4", "space_group": "C2/m", "property": "Bader charges", "method": {"name": "r²SCAN, with Bader's analysis of the density", "program": "our DFT code", "known_error": "In our tests on over 100 crystals, our DFT code's and VASP's mean charges of an element differed by 0.01 e in the median, and by about 0.3 e at most, in perchlorates, where our DFT code's match a calculation with all the electrons."}, "notes": ["Sites are numbered by element in the order of the structure's list, and are given only where an element's atoms differ by 0.05 e or more.", "A Bader charge is not an oxidation state: in a salt it's usually smaller, and in an alloy it also counts how the atoms share the space.", "Our own script averages the atoms' charges, and gives any maximum of the density on a bond between two like atoms of a non-metal or metalloid to those atoms.", "Electrons between the atoms, as in an electride, count as an atom's unless the density has a maximum there."], "caution": "The crystal's structure or ground state is in some doubt; see the notes after the results.", "values": {"mean_charges_e": {"Sc": 1.61, "Ni": -0.15, "P": -0.95}, "charges_of_unlike_sites_e": {"Ni1": -0.32, "Ni2": -0.13, "Ni3": -0.08, "Ni4": -0.14, "P1": -0.86, "P2": -1.05}, "mean_basin_volumes_Å3": {"Sc": 9.8, "Ni": 11.9, "P": 16.1}}, "structure": {"cell": {"a": 13.897, "b": 3.653, "c": 8.552, "beta": 125.43}, "sites": [["Sc", "2a", 0, 0, 0], ["Sc", "4i", 0.3216, 0, 0.3248], ["Ni", "2c", 0, 0, 0.5], ["Ni", "4i", 0.1671, 0, 0.425], ["Ni", "4i", 0.3094, 0, 0.9756], ["Ni", "4i", 0.4897, 0, 0.7109], ["P", "4i", 0.1089, 0, 0.8235], ["P", "4i", 0.3384, 0, 0.7375]], "relaxed_in": "r²SCAN", "starting_structure": "a calculated one from the Alexandria database"}, "ground_state": {"method": "r²SCAN", "program": "our DFT code", "energy_above_hull_meV_per_atom": 0, "magnetic_order": "antiferromagnetic"}, "notes_on_the_results": {"notes": ["The remaining notes are on the crystal's structure and ground state.", "DFT often gives a metal weak moments that the real one lacks, so this one's may not be real."]}, "run_times": {"this_property": ["Our DFT code, r²SCAN single point with Bader charges (28 atoms, 324 k-points, spin-polarised): 4.8 min on 16 vCPUs (AMD EPYC)."]}}